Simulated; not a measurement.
{"material": "LuNiGe", "space_group": "Pnma (62)", "method": "Plane-wave PAW DFT in our DFT code, on a perfect, fully ordered crystal, which may really be disordered, or stable only at another pressure or temperature. The main method, r²SCAN, relaxed it at 0 K within its space group, and searched its primitive cell for a lower electronic or magnetic state. Its Fermi surface is in r²SCAN, PBEsol, LAK (the meta-GGA of Lebeda, Aschebrock and Kümmel), HSE06 and r²SCAN with spin–orbit coupling, all from that structure and any moments, with no further search. Spin–orbit coupling is left out unless it's named. The interpolated bands were cut into sheets at a row of energies, for a thermal mean at 295 K, and Chambers's formula was summed over the electrons' semiclassical orbits on them, without magnetic breakdown. Except in any section on phonons, the scattering isn't calculated. Every state is assumed to have either the same mean free path λ or the same relaxation time, whose size then cancels from the weak-field Hall coefficient. In LAK, HSE06 and r²SCAN with spin–orbit coupling the sheets are the program's coarser ones, since the run with the usual ones failed. The Hall tensors for assumed scattering in LAK, HSE06 and r²SCAN with spin–orbit coupling, at 295 K, and any bands' parts of them, come instead from further runs, in which our own code summed the weak-field limit of Chambers's formula over the sheets' triangles, with no orbits. Those sheets were cut at the usual accuracy, though in LAK, HSE06 and r²SCAN with spin–orbit coupling without the program's optional refinement.", "definitions": "The Hall tensor R is that of E = (R B) × J, and is negative for electrons. Its mean is a third of its trace. The Hall density is 1/|eR|, from that mean, and counts the carriers only for a single round pocket. ρλ is the resistivity times an equal path, and its mean is that of the mean conductivity. The Hall mobility is the size of the mean R over the mean resistivity, so in an anisotropic metal it mixes directions. It's left out where the anisotropy is extreme, or puts it above the mobility for every choice of axes. The ballistic conductance is per area of the named plane. x lies along a, y in the plane of a and b, and z at right angles to both.", "tests": "Our tests, as shares of a Hall tensor's largest component (or of 0.5e-10 m³/C, if that is more), for assumed scattering: in the main method, finer meshes and sheets moved about 4,000 metals' tensors at 0 K by a median 0.3%, about one in 100 by over 10%, and the worst by 56%. Our own sum over the triangles stands in for the orbits where the usual sheets failed, where ρλ differs over tenfold between directions, or where the tensors at 0 and 295 K lie very far apart. In PBEsol, VASP with BoltzTraP2 repeated 131 cells of up to 8 atoms within a median 2.5% for equal paths and 5% for equal times, though a tenth were over about 20% off, and the worst 73%. The finer settings moved the mean transverse magnetoresistance at 100 T nm by a median 0.3% of itself and up to 20%, where it's over 0.001%. HSE06's k-mesh is twice as coarse as the others', and neither it nor the phonons' meshes were tested.", "lab_check": "Our Hall coefficients missed their lab check, which was fixed beforehand for equal paths. In 15 nonmagnetic compounds at room temperature, two of them silicides and none an aluminide, the main method's differed from the measured ones by a median 59%, with one sign wrong, and 5 of 14 elements' signs were wrong too. For equal times the compounds' differed by 57%, with no sign wrong. With the phonons' own scattering they differed by 39%, with no sign wrong, in the 14 that gave a value. Most of the measurements are of films or were read off figures, and three doubtful ones were left out. Other studies of three of our worst misses, which we looked for only afterwards, differ from those used by up to tenfold and lie nearer to ours, so these figures may overstate our errors up to twofold.", "series": ["Crystals in Pnma with 4 Ge, 4 Ni and 4 X in the primitive cell: Hall coefficients", "Crystals in Pnma with 4 Ge, 4 Lu and 4 X in the primitive cell: Hall coefficients", "Crystals in Pnma with 4 Lu, 4 Ni and 4 X in the primitive cell: Hall coefficients"], "doubts": ["Some of these results are doubtful; see the notes after them."], "with_the_phonons'_scattering": "Its phonons weren't calculated, so its stability is unchecked too.", "Hall_coefficient_at_295_K_for_assumed_scattering_1e-10_m3_C": {"r²SCAN": {"equal_mean_free_paths": {"field along a": 3.8, "field along b": 1.53, "field along c": 2.46, "mean": 2.6}, "equal_relaxation_times": {"field along a": 5.98, "field along b": 0.604, "field along c": 2.83, "mean": 3.14}}, "PBEsol": {"equal_mean_free_paths": {"field along a": 3.72, "field along b": 1.2, "field along c": 2.22, "mean": 2.38}, "equal_relaxation_times": {"field along a": 5.87, "field along b": 0.578, "field along c": 2.8, "mean": 3.08}}, "LAK": {"equal_mean_free_paths": {"field along a": 3.88, "field along b": 1.79, "field along c": 2.39, "mean": 2.68}, "equal_relaxation_times": {"field along a": 5.97, "field along b": 0.591, "field along c": 2.52, "mean": 3.03}}, "HSE06": {"equal_mean_free_paths": {"field along a": 3.88, "field along b": 1.18, "field along c": 2.4, "mean": 2.48}, "equal_relaxation_times": {"field along a": 5.64, "field along b": 0.502, "field along c": 2.69, "mean": 2.94}}, "r²SCAN with spin–orbit coupling": {"equal_mean_free_paths": {"field along a": 3.8, "field along b": 1.66, "field along c": 2.33, "mean": 2.6}, "equal_relaxation_times": {"field along a": 5.91, "field along b": 0.803, "field along c": 2.78, "mean": 3.17}}}, "its_mean_for_equal_paths": {"sign": "All 5 methods with a value have it positive, though they share that assumption.", "range_across_methods_1e-10_m3_C": 0.3, "as_percent_of_their_mean_size": 12.0}, "from_that_mean": {"r²SCAN": {"sign": "as of holes", "Hall_density_1e22_per_cm3": 2.4, "Hall_density_per_atom": 0.399, "Hall_mobility_for_each_nm_of_path_cm2_V_s": 1.62}, "PBEsol": {"sign": "as of holes", "Hall_density_1e22_per_cm3": 2.62, "Hall_density_per_atom": 0.435, "Hall_mobility_for_each_nm_of_path_cm2_V_s": 1.49}, "LAK": {"sign": "as of holes", "Hall_density_1e22_per_cm3": 2.33, "Hall_density_per_atom": 0.386, "Hall_mobility_for_each_nm_of_path_cm2_V_s": 1.66}, "HSE06": {"sign": "as of holes", "Hall_density_1e22_per_cm3": 2.51, "Hall_density_per_atom": 0.417, "Hall_mobility_for_each_nm_of_path_cm2_V_s": 1.58}, "r²SCAN with spin–orbit coupling": {"sign": "as of holes", "Hall_density_1e22_per_cm3": 2.4, "Hall_density_per_atom": 0.399, "Hall_mobility_for_each_nm_of_path_cm2_V_s": 1.6}}, "by_band_in_r²SCAN_for_equal_paths": {"about": "The bands near the Fermi level, upwards in energy, but for those with next to no part. Two that a screw axis sticks together on a face of the zone count as one.", "bands": [{"percent_of_the_conductivity": 12.5, "part_of_the_mean_Hall_coefficient_1e-10_m3_C": 1.77}, {"percent_of_the_conductivity": 44.1, "part_of_the_mean_Hall_coefficient_1e-10_m3_C": 1.28}, {"percent_of_the_conductivity": 43.4, "part_of_the_mean_Hall_coefficient_1e-10_m3_C": -0.46}]}, "magnetoresistance": {"about": "The rise of the resistivity in a field, in % and to no finer than 0.001, for equal paths. It depends only on the field times the path. A mean is over fields and currents along x, y and z. These values have no lab check.", "transverse_mean": {"r²SCAN": {"100 T nm": 2.1, "1000 T nm": 43.0}, "PBEsol": {"100 T nm": 2.2, "1000 T nm": 45.0}, "LAK": {"100 T nm": 2.1, "1000 T nm": 42.0}, "HSE06": {"100 T nm": 2.0, "1000 T nm": 41.0}, "r²SCAN with spin–orbit coupling": {"100 T nm": 2.9, "1000 T nm": 60.0}}, "longitudinal_mean": {"r²SCAN": {"100 T nm": 1.3, "1000 T nm": 23.0}, "PBEsol": {"100 T nm": 1.4, "1000 T nm": 24.0}, "LAK": {"100 T nm": 1.3, "1000 T nm": 22.0}, "HSE06": {"100 T nm": 1.2, "1000 T nm": 22.0}, "r²SCAN with spin–orbit coupling": {"100 T nm": 1.2, "1000 T nm": 19.0}}, "in_r²SCAN_at_100_T_nm": {"field along x": {"current along x": 1.6, "current along y": 0.36, "current along z": 3.5}, "field along y": {"current along x": 1.9, "current along y": 0.23, "current along z": 3.0}, "field along z": {"current along x": 3.4, "current along y": 0.74, "current along z": 2.2}}}, "Fermi_surface": {"r²SCAN": {"rho_lambda_1e-16_ohm_m2": {"along a": 19.0, "along b": 10.6, "along c": 24.8, "mean": 16.0}, "mean_speed_1e5_m_s": 4.76, "ballistic_conductance_1e15_S_m2": {"(001)": 0.35, "(100)": 0.426, "(010)": 0.61, "(110)": 0.556, "(101)": 0.396, "(011)": 0.562, "(111)": 0.525}}, "PBEsol": {"rho_lambda_1e-16_ohm_m2": {"along a": 18.5, "along b": 10.8, "along c": 24.2, "mean": 15.9}, "mean_speed_1e5_m_s": 4.44, "ballistic_conductance_1e15_S_m2": {"(001)": 0.357, "(100)": 0.435, "(010)": 0.606, "(110)": 0.555, "(101)": 0.405, "(011)": 0.56, "(111)": 0.526}}, "LAK": {"rho_lambda_1e-16_ohm_m2": {"along a": 19.0, "along b": 10.6, "along c": 25.9, "mean": 16.2}, "mean_speed_1e5_m_s": 4.84, "ballistic_conductance_1e15_S_m2": {"(001)": 0.34, "(100)": 0.424, "(010)": 0.609, "(110)": 0.555, "(101)": 0.392, "(011)": 0.56, "(111)": 0.522}}, "HSE06": {"rho_lambda_1e-16_ohm_m2": {"along a": 18.0, "along b": 10.7, "along c": 24.0, "mean": 15.8}, "mean_speed_1e5_m_s": 6.04, "ballistic_conductance_1e15_S_m2": {"(001)": 0.358, "(100)": 0.442, "(010)": 0.608, "(110)": 0.559, "(101)": 0.411, "(011)": 0.564, "(111)": 0.529}}, "r²SCAN with spin–orbit coupling": {"rho_lambda_1e-16_ohm_m2": {"along a": 20.0, "along b": 10.5, "along c": 25.4, "mean": 16.3}, "mean_speed_1e5_m_s": 4.67, "ballistic_conductance_1e15_S_m2": {"(001)": 0.342, "(100)": 0.408, "(010)": 0.609, "(110)": 0.553, "(101)": 0.385, "(011)": 0.56, "(111)": 0.522}}}, "at_0_K": {"Hall_coefficient_1e-10_m3_C": {"r²SCAN": {"equal_mean_free_paths": {"field along a": 3.79, "field along b": 1.89, "field along c": 3.0, "mean": 2.89}, "equal_relaxation_times": {"field along a": 5.97, "field along b": 0.782, "field along c": 2.94, "mean": 3.23}}}, "largest_change_of_a_component_with_finer_meshes_and_sheets_in_r²SCAN": {"equal_mean_free_paths": {"1e-10_m3_C": 0.012, "percent_of_the_largest_component": 0.3}, "equal_relaxation_times": {"1e-10_m3_C": 0.006, "percent_of_the_largest_component": 0.1}}}, "copper_calculated_likewise": {"Hall_coefficient_at_295_K_1e-10_m3_C": {"with_the_phonons'_scattering": {"r²SCAN": -0.399, "PBEsol": -0.389, "RPBE": -0.477}, "equal_mean_free_paths": {"r²SCAN": -0.357, "PBEsol": -0.358, "LAK": -0.35, "HSE06": -0.375}, "equal_relaxation_times": {"r²SCAN": -0.452, "PBEsol": -0.453, "LAK": -0.444, "HSE06": -0.472}}, "transverse_magnetoresistance_at_100_T_nm_percent": {"r²SCAN": 0.027, "PBEsol": 0.027, "LAK": 0.027, "HSE06": 0.028}}, "structure_in_r²SCAN": {"conventional_cell": {"lengths_A": [6.7094, 4.1452, 7.1599], "angles_deg": [90.0, 90.0, 90.0]}, "primitive_vectors_A": [[6.7094, 0.0, 0.0], [0.0, 4.1452, 0.0], [0.0, 0.0, 7.1599]], "fractional_sites": [["Lu", 0.0068, 0.25, 0.2067], ["Lu", 0.4932, 0.75, 0.7067], ["Lu", 0.9932, 0.75, 0.7933], ["Lu", 0.5068, 0.25, 0.2933], ["Ni", 0.3092, 0.25, 0.9197], ["Ni", 0.1908, 0.75, 0.4197], ["Ni", 0.6908, 0.75, 0.0803], ["Ni", 0.8092, 0.25, 0.5803], ["Ge", 0.1998, 0.25, 0.5903], ["Ge", 0.3002, 0.75, 0.0903], ["Ge", 0.8002, 0.75, 0.4097], ["Ge", 0.6998, 0.25, 0.9097]]}, "notes_on_the_results": {"doubts": ["In HSE06 the program warned of a possible lower state, with a gap or unpaired spins, though true metals can get that warning too. None was searched for.", "In r²SCAN its ρλ differs 2.3-fold between directions, so a polycrystal's Hall coefficient can lie far from this mean."]}, "run_times": ["r²SCAN relaxation of the crystal, with a search for lower electronic states, in our DFT code (12 atoms): 296 s on 32 vCPUs (Intel Xeon).", "r²SCAN Fermi sheets at 295 K, with their orbits in a magnetic field, in our DFT code (12 atoms): 684 s on 16 vCPUs (Intel Xeon).", "r²SCAN Fermi sheets at 0 K, with their orbits in a magnetic field, in our DFT code, 2 runs (12 atoms): 116 to 135 s each on 16 vCPUs (Intel Xeon).", "PBEsol Fermi sheets at 295 K, with their orbits in a magnetic field, in our DFT code (12 atoms): 252 s on 16 vCPUs (AMD EPYC).", "LAK Fermi sheets at 295 K, with their orbits in a magnetic field, in our DFT code, in which at least one calculation stopped for want of memory: 175 s on 16 vCPUs (Intel Xeon).", "LAK Fermi sheets at 295 K, with their orbits in a magnetic field, in our DFT code (12 atoms): 126 s on 16 vCPUs (AMD EPYC 9755).", "HSE06 Fermi sheets at 295 K, with their orbits in a magnetic field, in our DFT code, in which at least one calculation stopped for want of memory: 595 s on 16 vCPUs (Intel Xeon).", "HSE06 Fermi sheets at 295 K, with their orbits in a magnetic field, in our DFT code (12 atoms): 65 s on 16 vCPUs (AMD EPYC).", "r²SCAN with spin–orbit coupling Fermi sheets at 295 K, with their orbits in a magnetic field, in our DFT code, in which at least one calculation stopped for want of memory: 543 s on 16 vCPUs (AMD EPYC).", "r²SCAN with spin–orbit coupling Fermi sheets at 295 K, with their orbits in a magnetic field, in our DFT code (12 atoms): 396 s on 16 vCPUs (Intel Xeon).", "LAK Fermi sheets at 295 K, for the sum over their triangles, in our DFT code (12 atoms): 47 s on 16 vCPUs (AMD EPYC).", "HSE06 Fermi sheets at 295 K, for the sum over their triangles, in our DFT code (12 atoms): 215 s on 16 vCPUs (Intel Xeon).", "r²SCAN with spin–orbit coupling Fermi sheets at 295 K, for the sum over their triangles, in our DFT code (12 atoms): 157 s on 16 vCPUs (AMD EPYC)."]}